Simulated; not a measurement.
{"formula": "Sn2S3", "space_group": "Pnma", "property": "point defect", "of": {"defect": "interstitial H"}, "method": {"name": "r²SCAN+rVV10 supercell at one k-point, searched from several starting structures in PBEsol, corrected for its size, and set against HSE06's band edges, with the energies of the states that are stable or nearly so from a larger supercell of 120 atoms", "program": "VASP 6.6.1, with our DFT code for the band edges and the permittivity, and pydefect 0.10.1 for the correction", "known_error": "This sort of defect wasn't checked systematically, but donors' levels deeper than 0.1 eV were 0.4 eV from measured ones on average, and anion vacancies' 0.6 eV; formation energies were 0.5 eV off for Schottky and Frenkel pairs, nearly all in halides, and a like calculation of neutral oxygen vacancies was 0.8 eV off; those tests had no larger supercell."}, "notes": ["Charges from +1 to −1 were calculated, in a supercell of 60 atoms whose images lie 9.7 Å apart. There, at one mean-value k-point, away from Γ, VASP relaxed 26 defect structures with PBEsol, and then, with r²SCAN+rVV10, the best at each charge that the defect held. A relaxation stops, often at its first step in the second functional, once it is predicted to gain under 4 meV more in the first or 8 meV in the second, and that gain is counted. One that runs out of steps may have up to 50 meV left. The size correction (after Kumagai and Oba) uses a static permittivity of 16 to 21 by axis.", "H₂ is taken as no richer than at 1000 K and 1 bar, and all else is at 0 K. Steam and hydrogen's other gaseous compounds are counted only as solids at 0 K, so in a crystal that hydrogen reduces easily the true formation energy is higher.", "Only its likeliest places were calculated, so a lower one may have been missed. Only the nearest neighbours are listed, so longer bonds may be left out."], "caution": "Some of these results are doubtful; see the notes after them.", "structure": {"cell": {"a": 8.974, "b": 3.758, "c": 14.084}, "sites": [["Sn", "4c", 0.0213, 0.25, 0.1682], ["Sn", "4c", 0.163, 0.25, 0.5517], ["S", "4c", 0.0199, 0.25, 0.3935], ["S", "4c", 0.1633, 0.25, 0.996], ["S", "4c", 0.2844, 0.25, 0.7122]], "relaxed_in": "r²SCAN+rVV10", "starting_structure": "a measured one from the Crystallography Open Database"}, "values": {"host_band_gap_eV": 1.24, "stable_charges": [1, -1], "further_charges_may_be_stable": true, "transition_levels": [{"charges": "+1/-1", "above_valence_band_eV": 0.99, "below_conduction_band_eV": 0.26}], "formation_energy_with_fermi_level_at_valence_band_top_eV": {"+1": 0.45, "-1": 2.42}, "formation_energy_with_fermi_level_in_mid_gap_eV": 1.07, "growth_for_these_energies": {"favours_the_defect": "most", "chemical_potentials_from_elements_at_0_K_eV": {"H": -0.71}, "in_equilibrium_with": ["H₂ gas at 1000 K and 1 bar"]}}, "ground_state": {"method": "r²SCAN+rVV10", "program": "our DFT code", "energy_above_hull_meV_per_atom": 0, "magnetic_order": "none"}, "notes_on_the_results": {"notes": ["Aligned by the mean electrostatic potential, HSE06's valence-band top lies 0.24 eV below r²SCAN+rVV10's, and its conduction-band bottom 0.19 eV above r²SCAN+rVV10's, whose gap is 0.82 eV with the supercell's settings. These values leave out spin–orbit coupling, which hardly changes the ground state's gap. Unless it is said below, a deep level stays put while those edges move, so its depth changes by that edge's shift.", "With r²SCAN+rVV10, VASP also relaxed the states that are stable or nearly so in a larger supercell, of 120 atoms whose images lie 14.4 Å apart, and corrected them likewise. That changed their energies by −0.01 eV at +1, −0.01 eV at 0, 0.00 eV at 0 with the electron trapped and 0.00 eV at −1. The results include those changes, while the structures, the relaxation that follows a capture and any other state's energy are the first cell's. Counting from the valence-band top, the first cell alone gave (+1/−1) at 0.98 eV.", "The level (+1/−1) takes more than one electron at once, but there the charge 0 lies 0.04 eV higher with its electron self-trapped (and its self-interaction taken out), so near that a negative U isn't shown.", "At a charge of +1, it has 1 S at 1.38 Å. At a charge of −1, it has 1 S at 1.36 Å.", "The following capture's numbers are only for information, and aren't settled, since one of its two states is never stable. At a charge of 0 the defect can capture a hole from the valence-band top, which frees 1.03 eV. The atoms then move, by 2.6 amu^½ Å in mass-weighted distance, and give 0.38 eV to phonons, so the emission peaks at 0.65 eV. Of that relaxation, 0.11 eV is the correction for the cell's size, mostly for the ions' polarisation beyond it. The motion and its forces are only those within the cell. By the forces that set off that motion, the phonons' mean energy is 31 meV, and so the Huang–Rhys factor is 12. That makes the band 0.26 eV wide at half its height in the cold, and 0.35 eV at 300 K. The two states' parabolas cross 0.28 eV up, which is the classical barrier to capture without light. Any error in HSE06's gap passes into these energies. This capture is at the level (+1/0), 1.03 eV above the valence-band top and 0.21 eV below the conduction-band bottom. That isn't among the levels above, since the state at a charge of 0 misses being stable by 0.04 eV where it comes nearest. In that state the electron traps itself. 30% of its orbital is on one Sn, with 35% in all on five S nearby. The Sn's 6 bonds to S, of 2.49 to 2.67 Å, lengthen by between 0.06 and 0.15 Å.", "H is bonded at −1 as it is at +1, so it isn't a hydride there, and the two electrons are on the host.", "With the Fermi level at the valence-band top, the formation energy is 1.48 eV at a charge of 0. By these runs that charge is never stable.", "The remaining notes are on the crystal's structure and ground state.", "At its size, the gap in r²SCAN+rVV10 is typically 20 to 40% too narrow, by our tests, and can be under half the real one."]}, "run_times": {"this_property": ["Our DFT code, r²SCAN single point, 2 runs (20 atoms): 13 s (20 k-points) and 23 s (84 k-points) on 4 vCPUs (AMD EPYC).", "Our DFT code, r²SCAN single point with band energies, 3 runs (20 atoms, 48 k-points): from 8 s (bands at 18 k-points) to 13 s (bands at 75 k-points) on 16 vCPUs (AMD EPYC), summing to 31 s.", "Our DFT code, r²SCAN single point with band energies, 2 runs (20 atoms): 23 s (48 k-points, bands at 5 k-points) and 55 s (42 k-points, bands at 4 k-points) on 4 vCPUs (AMD EPYC).", "Our DFT code, HSE06 single point with band energies (20 atoms, 32 k-points, bands at 6 k-points): 1.7 min on 32 vCPUs (AMD EPYC).", "Our DFT code, r²SCAN DFPT Γ-point phonons, permittivity and Born charges with their ground state (20 atoms, 48 k-points, further k-points of its own for the field's response): 94 s on 16 vCPUs (AMD EPYC).", "pydefect, finite-size charge corrections, 34 runs: 2 to 3 s each on 4 vCPUs (AMD EPYC), summing to 98 s.", "Its runs, timed or not, include those on the perfect crystal, and any on an element, but not those behind its hull of competing phases."]}}